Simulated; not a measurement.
{"formula": "C7H14Br2O3", "space_group": "Pmn2_1", "property": "effective masses", "method": {"name": "r²SCAN+rVV10 without spin–orbit coupling or phonons, as the bare bands' conductivity masses, averaged over each edge's carriers at 300 K", "program": "The DFT code and BoltzTraP2 26.3.1", "known_error": "We have no test on crystals of molecules, whose masses depend strongly on the functional, and whose real carriers often hop as small polarons."}, "notes": ["A carrier's mass is the harmonic mean over directions.", "The distance to the next band is the least at one k-point, among the states within 0.1 eV of the edge.", "Values are capped at 50 mₑ. A heavier mass is only rough, and the interpolation's noise can make it far too light.", "Coordinates of k are in the reciprocal axes of the conventional cell.", "The remaining notes are on the crystal's structure and ground state.", "In a crystal of molecules, the gap in r²SCAN+rVV10 was typically 35 to 45% narrower than by G₀W₀ in our tests."], "values": {"electron_mass_mₑ": 1.8, "electron_masses_by_direction_mₑ": {"along a": 0.96, "along c": 1.6, "along b": "over 50"}, "electron_density_of_states_mass_mₑ": 4.3, "effective_density_of_conduction_states_at_300_K_per_cm3": 2.3e+20, "conduction_bottom_at": "near k = (0, 0, 0.21)", "distance_to_the_next_conduction_band_eV": 0.0, "hole_mass_mₑ": 2.2, "hole_masses_by_direction_mₑ": {"along c": 0.73, "along a": "over 50", "along b": "over 50"}, "hole_density_of_states_mass_mₑ": 7.7, "effective_density_of_valence_states_at_300_K_per_cm3": 5.3e+20, "valence_top_at": "zone-boundary point k = (0.5, 0.5, 0.5)", "distance_to_the_next_valence_band_eV": 0.0}, "structure": {"cell": {"a": 11.756, "b": 10.492, "c": 4.285}, "sites": [["C", "2a", 0, 0.0495, 0], ["C", "2a", 0, 0.5922, 0.3456], ["C", "2a", 0, 0.7276, 0.2339], ["C", "4b", 0.099, 0.4016, 0.3442], ["C", "4b", 0.2036, 0.3351, 0.2291], ["H", "2a", 0, -0.0192, 0.1881], ["H", "2a", 0, 0.1478, 0.0791], ["H", "2a", 0, 0.5859, 0.6026], ["H", "2a", 0, 0.7312, -0.0206], ["H", "4b", 0.0757, 0.7762, 0.3211], ["H", "4b", 0.0946, 0.4042, 0.601], ["H", "4b", 0.2066, 0.3354, -0.0253], ["H", "4b", 0.2041, 0.2368, 0.3123], ["H", "4b", 0.2213, 0.6162, 0.8193], ["O", "2a", 0, 0.3378, 0.234], ["O", "4b", 0.0984, 0.5291, 0.2339], ["Br", "4b", 0.1369, 0.0218, 0.7568]], "relaxed_in": "r²SCAN+rVV10", "starting_structure": "a measured one from the Crystallography Open Database"}, "ground_state": {"method": "r²SCAN+rVV10", "program": "dft", "energy_above_hull_meV_per_atom": 183, "magnetic_order": "none"}, "notes_on_the_results": {"notes": ["Electrons, whose edge lies at a point near k = (0, 0, 0.21): 0.96 mₑ along a, 1.65 along c and over 720 along b, with a harmonic mean of 1.82. Their density-of-states mass, with all bands and valleys, is 4.33 mₑ. At the edge's own wavevector, the next band lies 0.34 eV higher. Among the states within 0.1 eV of the edge, that vertical distance falls to zero.", "Holes, whose edge lies at the zone-boundary point k = (0.5, 0.5, 0.5): 0.73 mₑ along c, 320 along a and 610 along b, with a harmonic mean of 2.17. Their density-of-states mass, with all bands and valleys, is 7.68 mₑ. Two bands meet at the edge, to within 5 meV.", "The remaining notes are on the crystal's structure and ground state.", "Its volume ends 8% smaller than in the measured structure from which it began. The calculation leaves out thermal and zero-point expansion."]}, "run_times": {"this_property": ["r²SCAN+rVV10 single point with band energies, 6 runs (52 atoms, 20 k-points): from 10 s (bands at 1 k-point) to 88 s (bands at 320 k-points) on 16 vCPUs (AMD EPYC), summing to 4.7 min.", "BoltzTraP2, band interpolation and Boltzmann transport (52 atoms, 6 bands, 405 irreducible k-points): 4 s on 4 vCPUs (AMD EPYC).", "Together these used 75 vCPU-minutes."]}}